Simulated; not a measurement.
{"formula": "RbGeB3O7", "space_group": "Pna2_1", "property": "Pockels effect", "method": {"name": "r²SCAN perturbation theory for χ⁽²⁾, the Raman tensors, the Born charges and the vibrations at Γ, in a clamped cell at 0 K and at low optical frequency", "program": "The DFT code, with our own scripts for combining those by Veithen, Gonze and Ghosez's formula", "known_error": "In our tests on ten bulk crystals with gaps over 1.5 eV in r²SCAN, a main entry was typically 16% from the measured one and 0.6 to 1.3 times it, but three or four times off against films of AlN and GaN, and other entries were rougher."}, "notes": ["r is in Voigt's notation, with x, y and z along a, b and c. Symmetry gives the entries that aren't listed, and all change sign in the inverted crystal.", "Each largest value is over all polarisations of the light and directions of the field. The field's sense, which isn't given, is the one that makes r positive, and its parts' signs follow that.", "A field E changes the refractive index n by −n³rE/2.", "The remaining notes are on the crystal's structure and ground state.", "The gap in r²SCAN is typically 20 to 30% too narrow, by our tests."], "structure": {"cell": {"a": 9.402, "b": 9.477, "c": 6.974}, "sites": [["Rb", "4a", 0.0166, 0.1729, 0], ["Ge", "4a", 0.241, 0.6007, 0.0175], ["B", "4a", 0.026, 0.2756, 0.5524], ["B", "4a", 0.1506, 0.4254, 0.3113], ["B", "4a", 0.1763, 0.4829, 0.6427], ["O", "4a", 0.0616, 0.3187, 0.3554], ["O", "4a", 0.0861, 0.1353, 0.5916], ["O", "4a", 0.0846, 0.3799, 0.6922], ["O", "4a", 0.1273, 0.7374, 0.0771], ["O", "4a", 0.1916, 0.4385, 0.1229], ["O", "4a", 0.2037, 0.5151, 0.4503], ["O", "4a", 0.2511, 0.0669, 0.2691]], "relaxed_in": "r²SCAN", "starting_structure": "a measured one from the Crystallography Open Database"}, "values": {"largest_r_pm_per_V": 1.49, "largest_n3r_pm_per_V": 6.01, "largest_n3r_over_the_permittivity_along_the_field_pm_per_V": 1.14, "of_the_largest_r": {"light_polarised": "along c", "field": "along c", "electrons_part_pm_per_V": 0.74, "ions_part_pm_per_V": 0.75, "clamped_permittivity_along_the_field": 5.25, "vibrations_that_give_most": [{"frequency_cm-1": 301, "part_pm_per_V": 0.3, "kinetic_energy": "48% on O and 42% on Ge"}, {"frequency_cm-1": 101, "part_pm_per_V": 0.18, "kinetic_energy": "69% on Rb, 15% on O and 12% on Ge"}]}, "r_pm_per_V": {"r33": 1.49, "r23": -1.08, "r51": -0.81, "r42": -0.67, "r13": -0.58}, "electrons_parts_pm_per_V": {"r33": 0.74, "r23": -0.46, "r51": -0.24, "r42": -0.44, "r13": -0.25}, "ions_parts_pm_per_V": {"r33": 0.75, "r23": -0.62, "r51": -0.56, "r42": -0.23, "r13": -0.32}, "refractive_indices_for_light_polarised": {"along a": 1.556, "along b": 1.563, "along c": 1.593}}, "ground_state": {"method": "r²SCAN", "program": "dft", "energy_above_hull_meV_per_atom": 0, "magnetic_order": "none"}, "notes_on_the_results": {"notes": ["The electrons' response keeps r²SCAN's own gap, which is about 5.5 eV on its k-mesh, though a mesh can miss the band edges. The cell is clamped, as above its acoustic resonances, so the part that a piezoelectric strain adds is left out.", "The product n³r is largest for about the same light and field as r.", "The ratio of n³r to the clamped permittivity along the field is largest for about the same light and field as r."]}, "run_times": {"this_property": ["r²SCAN DFPT Raman tensors and χ⁽²⁾ with their ground state (48 atoms, 12 k-points, further k-points of its own for the field's response): 5.1 min on 16 vCPUs (Intel Xeon).", "r²SCAN DFPT Γ-point phonons, permittivity and Born charges with their ground state (48 atoms, 16 k-points, further k-points of its own for the field's response): 6.8 min on 4 vCPUs (Intel Xeon 6975P-C).", "Together these used 1.8 vCPU-hours."]}}